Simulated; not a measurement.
{"formula": "Ca2AlRuO6", "space_group": "C2/m", "property": "infrared spectrum", "method": {"name": "r²SCAN, from the harmonic vibrations at Γ and the Born charges, with those charges from Berry phases, and with the electronic permittivity in HSE06", "program": "dft", "known_error": "In our tests of r²SCAN on 200 measured infrared and Raman lines of 41 crystals, half of the frequencies were within 1.6% and nine in ten within 7%, soft ones worst, but no intensity was compared with a measurement; none of those tests was on a magnet."}, "notes": ["In our tests HSE06's electronic permittivity was 5% below the measured one in MnO, and 7 to 25% below PBEsol+U's in four oxides.", "By symmetry, the optical modes are 7Ag + 5Bg, seen in Raman spectra alone; and 6Au + 9Bu, seen in infrared spectra alone.", "Only a few kinds of bond are examined in naming a mode's motion, so it may also stretch others.", "The lines are at their harmonic, transverse frequencies. Stability away from Γ wasn't calculated. Intensities are areas, averaged over directions and for a mole of the formula as it's written. A relative one has the largest as 100, and is null where symmetry forbids the line. Brackets give the direction of the field that is absorbed. Only the main shares of the kinetic energy are given.", "The remaining notes are on the crystal's structure and ground state.", "r²SCAN can choose the wrong magnetic order, or give one to a crystal that really has none."], "caution": "Some of these results are doubtful; see the notes after them.", "values": {"infrared_active_lines": 15, "strongest_line_cm-1": 334, "its_intensity_km_per_mol": 2011, "total_intensity_km_per_mol": 12489, "highest_polar_longitudinal_frequency_cm-1": 820, "lines": [{"frequency_cm-1": 85, "symmetry": "Bg", "relative_intensity": null, "raman_active": true, "kinetic_energy": "O 100%"}, {"frequency_cm-1": 107, "symmetry": "Bg", "relative_intensity": null, "raman_active": true, "kinetic_energy": "O 80%, Ca 20%"}, {"frequency_cm-1": 158, "symmetry": "Au (∥ b)", "relative_intensity": 33, "raman_active": false, "kinetic_energy": "Ca 62%, O 31%"}, {"frequency_cm-1": 201, "symmetry": "Bu (⊥ b)", "relative_intensity": 25, "raman_active": false, "kinetic_energy": "Ca 73%"}, {"frequency_cm-1": 205, "symmetry": "Bg", "relative_intensity": null, "raman_active": true, "kinetic_energy": "Ca 79%, O 21%"}, {"frequency_cm-1": 211, "symmetry": "Ag", "relative_intensity": null, "raman_active": true, "kinetic_energy": "Ca 100%"}, {"frequency_cm-1": 226, "symmetry": "Ag", "relative_intensity": null, "raman_active": true, "kinetic_energy": "Ca 74%, O 26%"}, {"frequency_cm-1": 244, "symmetry": "Bu (⊥ b)", "relative_intensity": 12, "raman_active": false, "kinetic_energy": "Ca 70%, Ru 20%"}, {"frequency_cm-1": 284, "symmetry": "Au (∥ b)", "relative_intensity": 0, "raman_active": false, "kinetic_energy": "O 80%"}, {"frequency_cm-1": 290, "symmetry": "Ag", "relative_intensity": null, "raman_active": true, "kinetic_energy": "O 75%, Ca 25%"}, {"frequency_cm-1": 311, "symmetry": "Au (∥ b)", "relative_intensity": 14, "raman_active": false, "kinetic_energy": "O 95%"}, {"frequency_cm-1": 334, "symmetry": "Bu (⊥ b)", "relative_intensity": 100, "raman_active": false, "kinetic_energy": "O 52%, Ru 24%, Al 23%"}, {"frequency_cm-1": 342, "symmetry": "Au (∥ b)", "relative_intensity": 72, "raman_active": false, "kinetic_energy": "O 66%, Ru 27%"}, {"frequency_cm-1": 351, "symmetry": "Bu (⊥ b)", "relative_intensity": 86, "raman_active": false, "kinetic_energy": "O 67%, Ru 18%"}, {"frequency_cm-1": 384, "symmetry": "Bu (⊥ b)", "relative_intensity": 26, "raman_active": false, "kinetic_energy": "O 69%, Al 20%"}, {"frequency_cm-1": 430, "symmetry": "Au (∥ b)", "relative_intensity": 15, "raman_active": false, "kinetic_energy": "Al 79%, Ru 18%", "motion": "stretches Al–O"}, {"frequency_cm-1": 430, "symmetry": "Bg", "relative_intensity": null, "raman_active": true, "kinetic_energy": "O 99%"}, {"frequency_cm-1": 437, "symmetry": "Bu (⊥ b)", "relative_intensity": 26, "raman_active": false, "kinetic_energy": "Al 64%, Ru 18%, O 18%", "motion": "stretches Al–O"}, {"frequency_cm-1": 446, "symmetry": "Bu (⊥ b)", "relative_intensity": 17, "raman_active": false, "kinetic_energy": "Al 56%, O 22%, Ru 21%", "motion": "stretches Al–O"}, {"frequency_cm-1": 450, "symmetry": "Ag", "relative_intensity": null, "raman_active": true, "kinetic_energy": "O 100%"}, {"frequency_cm-1": 475, "symmetry": "Ag", "relative_intensity": null, "raman_active": true, "kinetic_energy": "O 100%"}, {"frequency_cm-1": 578, "symmetry": "Ag", "relative_intensity": null, "raman_active": true, "kinetic_energy": "O 100%", "motion": "stretches Ru–O and Al–O"}, {"frequency_cm-1": 582, "symmetry": "Bg", "relative_intensity": null, "raman_active": true, "kinetic_energy": "O 100%", "motion": "stretches Ru–O and Al–O"}, {"frequency_cm-1": 633, "symmetry": "Au (∥ b)", "relative_intensity": 73, "raman_active": false, "kinetic_energy": "O 93%", "motion": "stretches Ru–O"}, {"frequency_cm-1": 634, "symmetry": "Bu (⊥ b)", "relative_intensity": 65, "raman_active": false, "kinetic_energy": "O 94%", "motion": "stretches Ru–O"}, {"frequency_cm-1": 669, "symmetry": "Bu (⊥ b)", "relative_intensity": 59, "raman_active": false, "kinetic_energy": "O 95%", "motion": "stretches Ru–O"}, {"frequency_cm-1": 815, "symmetry": "Ag", "relative_intensity": null, "raman_active": true, "kinetic_energy": "O 100%", "motion": "stretches Ru–O and Al–O"}]}, "structure": {"cell": {"a": 9.217, "b": 5.326, "c": 5.368, "beta": 125.58}, "sites": [["Ca", "4i", 0.2506, 0, 0.76], ["Al", "2a", 0, 0, 0], ["Ru", "2d", 0, 0.5, 0.5], ["O", "4i", 0.2467, 0, 0.3251], ["O", "8j", 0.0424, 0.2467, 0.7958]], "relaxed_in": "r²SCAN", "starting_structure": "a calculated one from the Alexandria database"}, "ground_state": {"method": "r²SCAN", "program": "dft", "energy_above_hull_meV_per_atom": 0, "magnetic_order": "antiferromagnetic"}, "notes_on_the_results": {"notes": ["The second strongest line, at 351 cm⁻¹, is 86% as strong as the strongest, so a small error could make them change places.", "The Born charges, as means over directions and each element's atoms, are 2.47 for Ca, 4.58 for Al, 5.72 for Ru and −2.54 for O. A line's dipole needn't follow from the mean Born charges, since their principal values run from −4.04 to −1.70 for O.", "The remaining notes are on the crystal's structure and ground state.", "In rougher runs, whose k-points may differ, another magnetic order lies only 1.7 meV per Ru above the one that is given, and has a gap in r²SCAN that is about 0.4 eV narrower.", "Without a U, the gap in r²SCAN of a compound with moments on an open d shell can be several times too narrow.", "The ground state leaves out spin–orbit coupling, which is strong on Ru, and can change or remove the moments, and with them the order and any gap."]}, "run_times": {"this_property": ["r²SCAN finite-difference Γ-point phonons with their ground state (40 atoms, 60 k-points, spin-polarised): 18 min on 16 vCPUs (Intel Xeon).", "r²SCAN single point with Berry-phase polarisation, 31 runs (40 atoms, 5×5×5 k-mesh, spin-polarised): 23 s to 3.9 min each on 16 vCPUs, summing to 59 min.", "HSE06 single point (40 atoms, 16 k-points, spin-polarised): 51 s on 16 vCPUs (AMD EPYC).", "HSE06 DFPT permittivity and Born charges with their ground state (40 atoms, 16 k-points, further k-points of its own for the field's response, spin-polarised): 8.0 min on 32 vCPUs (AMD EPYC).", "Together these used 25 vCPU-hours."]}}